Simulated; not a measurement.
{"formula": "V2Ni9Si", "space_group": "P4/mmm", "property": "orbital make-up of the electronic states", "method": {"name": "r²SCAN, with Löwdin's projections of the states", "program": "our DFT code", "known_error": "In our tests on 61 crystals, our DFT code and VASP agreed within 0.05 eV on a centre and 1 point on a share nine times in ten, but another choice of orbitals often changes a share by 10 to 60% of itself, and typically moves a centre by 0.1 eV, or by 0.3 for an early metal's d and 0.7 for a metal's p."}, "notes": ["Our DFT code projects the states on free atoms' orbitals, made orthogonal by Löwdin's method, and our own script averages over energy, so counts and shares are approximate.", "A shell's centre is the mean energy of the middle 80% of its filled states, over all its element's atoms, and its marks are the means around their 10% and 90% points. Its count includes its share of the bonds, so a formally empty shell has one too.", "Energies are from the Fermi level, and states are counted down to −12 eV, or −17 for V 3d and Si 3p. A shell may have gaps between its marks, so its centre is a mean and needn't be a level. Weight in a distant band can pull a mark far out, and the centre too.", "Densities of states are of both spins, and are converged to about 5%, except beside narrow peaks and in dips. Those at the Fermi level are averaged over about 0.1 eV, so beside a steep edge they take in its tail.", "The rest of the states lies in shells that aren't named, such as most elements' outer s, or in no orbital, as between the atoms. Most metals' empty p shells aren't projected on, so their neighbours' counts and shares take in part of that weight.", "The remaining notes are on the crystal's structure and ground state.", "r²SCAN can give a metal moments that are too large, or that the real one lacks, and can choose the wrong order."], "values": {"filled_shells": {"V 3d": {"electrons_per_atom": 3.9, "centre_eV": -2.92, "lower_mark_eV": -5.0, "upper_mark_eV": -0.6}, "Ni 3d": {"electrons_per_atom": 8.8, "centre_eV": -2.51, "lower_mark_eV": -4.4, "upper_mark_eV": -1.0}, "Si 3p": {"electrons_per_atom": 3.1, "centre_eV": -5.19, "lower_mark_eV": -7.6, "upper_mark_eV": -1.8}}, "states_at_the_fermi_level_per_eV_per_atom": 0.82, "mean_states_per_eV_per_atom_in_ranges_from_the_fermi_level": {"−1.5 to 0 eV": 1.12, "−0.3 to 0 eV": 0.55, "0 to 0.3 eV": 0.94, "0 to 1.5 eV": 0.98}, "shares_at_the_fermi_level_percent": {"Ni 3d": 50, "V 3d": 41, "Si 3p": 4, "the rest": 5}, "states_at_the_fermi_level_per_eV_per_atom_of_its_element": {"V 3d": 2.02, "Ni 3d": 0.54, "Si 3p": 0.42}}, "structure": {"cell": {"a": 3.504, "c": 10.51}, "sites": [["V", "2g", 0, 0, 0.33], ["Ni", "1c", 0.5, 0.5, 0], ["Ni", "2e", 0, 0.5, 0.5], ["Ni", "2h", 0.5, 0.5, 0.3319], ["Ni", "4i", 0, 0.5, 0.1642], ["Si", "1a", 0, 0, 0]], "relaxed_in": "r²SCAN", "starting_structure": "a calculated one from the Alexandria database"}, "ground_state": {"method": "r²SCAN", "program": "our DFT code", "energy_above_hull_meV_per_atom": 35, "magnetic_order": "antiferromagnetic"}, "notes_on_the_results": {"notes": ["Within 1.5 eV of the Fermi level the density of states, per eV and atom and averaged over about 0.1 eV, is highest (2.27) at the lower end of that range. Within 1.5 eV of the Fermi level it is lowest (0.37) at −0.25 eV."]}, "run_times": {"this_property": ["Our DFT code, r²SCAN single point with density of states (24 atoms, 8×8×8 k-mesh, 14×14×14 k-mesh for the density of states, spin-polarised): 2.5 min on 16 vCPUs (Intel Xeon)."]}}